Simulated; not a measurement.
{"film": "amorphous In–Ga oxide (In:Ga = 1:1)", "defect": "one H in an oxygen vacancy", "method": "Plane-wave PAW DFT in VASP 6.6.1, with the potentials In_d, Ga_d_GW, Zn, O and H, at 450 eV, in a periodic amorphous cell of about 72 metal atoms, made self-consistent at the one k-point (¼, ¼, ¼). Each run begins with a rough one in PBEsol, which in a charged cell gives a BRMIX warning, as it starts from neutral atoms. Every run is a single point at a structure that r²SCAN relaxed in our DFT code, in a cell that a learned potential had quenched. A defect's structure is a minimum from a search about one site. It needn't be the lowest there, nor its charge the stable one. The cell has one defect for about 100 O, and a uniform background cancels any charge. Its O are matched to the perfect film's by the least movement, which also names any vacant site, and a distance from the defect is from the nearest of that site and its H. r²SCAN and LAK are meta-GGAs, and HSE06 is a screened hybrid. A shift is a core electron's binding energy, as XPS sees it, less its element's mean in the perfect cell. An initial-state shift has no hole, and is that of the depth of r²SCAN's 1s level, for the metals too. A shift with the hole comes from the cost in total energy of taking an electron from one atom's O 1s, In 3d, Ga 2p or Zn 2p shell and out of the cell, while the valence electrons relax, without spin, and the atoms and the other core electrons are held. That cost less the 1s level's depth is set against its mean over eight O, or two atoms of that metal, drawn at random from the perfect cell, and the difference is added to the initial-state shift. A defect's cell is aligned with the perfect one on the levels of the half of the atoms that lie furthest from the defect. The atoms described are any hydroxyl's O, the nearest metal to any H on metal and, where electrons are trapped, the nearby metal or pair of metals whose spheres gain most s electrons in r²SCAN. Beside an H, those must also match the metals that hold the electrons in our DFT code. If that leaves no O or no metal, the most changed one is added, which is that within 4 Å whose 1s level the defect moves most, up or down. In, Ga and Zn count as bonded to O within 2.65, 2.35 and 2.5 Å, and to H within 2.45, 2.2 and 2.25, and H to O within 1.3.", "film's_making": "The film is modelled by 8 cubic, periodic and stoichiometric cells of 180 atoms, with no surface and no hydrogen of their own. A learned potential cooled each from a melt, at 10 K/ps from 1,900 to 700 K, at no pressure. r²SCAN relaxed the cells to zero pressure, though a cube keeps a shear stress of about 1 GPa, and aged them: it put a vacancy (neutral, and +2) or a proton at each O, or a hydride beside each metal atom, relaxed, undid that and relaxed again, and kept any form that was over 0.04 eV lower with no O–O or metal–metal bond. A wider search can still find lower ones. A sputtered or ALD film isn't made so, and its structure may differ.", "known_errors": "An initial-state shift can have the wrong sign beside a defect: in our first 450 or so defects, r²SCAN's hole added 0.4 to 1.0 eV at a hydroxyl, and took 0.3 to 1.0 eV from a metal with trapped electrons, 0.2 ± 0.1 from a hydride's metal and 0.1 ± 0.2 from an O beside a vacancy. Beside a charged defect that was alone, with no free carriers, the shifts would be roughly 0.2 eV higher for each positive charge and lower for each negative one, which can be 100% of them, and that isn't added. The few drawn atoms leave the zero of the shifts with a hole unsure by about 0.04 eV, or 8% of a shift of 0.5 eV. In five defects' cells, a cutoff of 600 eV or four k-points moved r²SCAN's shifts by at most 0.01 eV, or 2% of their mean size. Between gases, such shifts were within about 5% of those of PySCF with all electrons, though each metal had only two or three gases. No larger cell was tried, and no second code has repeated a film.", "lab_check": "Against hydroxyls' measured O 1s shifts in eight crystalline hydroxides and oxyhydroxides, r²SCAN's were 14% (0.16 eV) off on average, mostly too small, which passes our bar of 25%. LAK's and HSE06's were 12% off. In amorphous InGaZnO₄, ZnGa₂O₄ and ZnAl₂O₄, seven separations of O 1s from a metal's line, less the same in that metal's own oxide, were 92% (0.23 eV) off in r²SCAN, which misses that bar, though the sources themselves scatter by 0.1 to 0.3 eV. The shifts of metal–metal bonds in GaSe and InSe had the right sign and were 33% too small, but are too few for a test. No shift at a vacancy or a hydride was checked.", "series": "XPS shifts: single H atoms in oxygen vacancies in amorphous In–Ga oxide (In:Ga = 1:1)", "cell": {"name": "cell 7, site 116", "atoms_with_no_defect": "In36 Ga36 O108", "side_Å": 13.26, "film's_density_g/cm³": 6.02}, "charge": "−1", "hydrogen_is": "H on metal", "metals_about_the_vacant_site_in_the_perfect_film": "Ga3", "atoms_within_4_Å_of_the_defect_or_described_below,_by_their_numbers_in_this_cell,_xyz_in_Å": "the vacant site: -1.87 0.81 0.25; H 179: 0.00 0.00 0.00; Ga 68: -0.07 0.08 -1.59; Ga 39: -2.60 -0.26 1.29; In 1: -2.32 2.29 0.86; Ga 60: 0.36 -1.44 1.29; O 133: 0.82 0.28 2.31; O 149: -0.18 -2.46 -0.27; O 90: 0.37 1.85 -1.85; Ga 50: 1.01 2.04 1.58; O 146: -0.39 3.11 0.95; O 95: 2.34 1.53 0.36; O 136: -2.99 -1.79 0.25; O 151: 2.44 -1.38 0.48; O 106: -1.63 -0.49 -2.34; O 161: -1.31 -1.37 2.19; O 167: 1.22 -0.91 -2.48; O 177: -4.15 3.07 0.09; O 122: -5.05 0.20 -0.20; O 145: -3.40 2.06 -2.39; Ga 41: 2.37 -1.86 -1.37; O 176: -3.76 -0.11 2.83; Ga 69: -4.75 1.77 -1.18; O 83: -2.88 2.62 2.91; Ga 63: 3.46 0.21 0.95; In 15: -1.83 -2.59 -1.82; In 33: 2.41 2.46 -1.54; O 124: 1.05 -2.90 2.31", "about_this_form": ["Its H is bonded as at charge +1, and metals nearby trap the two further electrons. Except in Ga-rich films with no In, such forms nearly always lie over their site's form at +1 in HSE06, even with the Fermi level at the conduction edge.", "The film doesn't go back once this defect is undone, so its changes include a lasting rearrangement."], "atoms": [{"line": "O 1s of atom 151", "is": "the most changed O within 4 Å", "neighbours_(and_how_many_O_each_metal_has)": "Ga at 1.91 Å (4 O), Ga at 1.95 Å (4 O), Ga at 2.05 Å (5 O), Ga at 2.23 Å (5 O)", "from_the_defect_Å": 2.84, "in_the_perfect_film": "Ga at 1.87 Å (4 O), Ga at 1.92 Å (5 O), Ga at 2.01 Å (5 O)", "moved_from_there_Å": 0.34, "initial-state_shift_in_r²SCAN_eV": 1.25, "of_which_the_change_from_the_perfect_film_eV": 0.91, "shift_with_the_hole_eV": {"r²SCAN": 1.25, "LAK": 1.27, "HSE06": 1.27}}, {"line": "Ga 2p of atom 68", "is": "the nearest metal to an H on metal", "neighbours": "O at 1.82, 1.83 and 1.86 Å; H at 1.60 Å; nearest metal Ga at 3.13 Å", "from_the_defect_Å": 1.6, "in_the_perfect_film": "O at 1.83, 1.83, 1.85 and 1.92 Å; nearest metal Ga at 3.18 Å", "moved_from_there_Å": 0.75, "initial-state_shift_in_r²SCAN_eV": -0.16, "of_which_the_change_from_the_perfect_film_eV": -0.07, "shift_with_the_hole_eV": {"r²SCAN": -0.3, "LAK": -0.33, "HSE06": -0.32}}, {"line": "Ga 2p of atom 39", "is": "a metal with a share of the trapped electrons", "neighbours": "O at 1.89, 1.92 and 1.94 Å; nearest metal In at 2.60 Å", "from_the_defect_Å": 1.66, "in_the_perfect_film": "O at 1.82, 1.87, 1.88 and 1.89 Å; nearest metal In at 3.04 Å", "moved_from_there_Å": 0.3, "s_electrons_gained_in_r²SCAN": 0.11, "initial-state_shift_in_r²SCAN_eV": 0.37, "of_which_the_change_from_the_perfect_film_eV": -0.09, "shift_with_the_hole_eV": {"r²SCAN": -0.07, "LAK": -0.11, "HSE06": -0.08}}, {"line": "In 3d of atom 1", "is": "a metal with a share of the trapped electrons", "neighbours": "O at 2.09, 2.14 and 2.15 Å; nearest metal Ga at 2.60 Å", "from_the_defect_Å": 1.66, "in_the_perfect_film": "O at 2.04, 2.05, 2.11 and 2.11 Å; nearest metal Ga at 3.36 Å", "moved_from_there_Å": 0.5, "s_electrons_gained_in_r²SCAN": 0.11, "initial-state_shift_in_r²SCAN_eV": 0.62, "of_which_the_change_from_the_perfect_film_eV": -0.12, "shift_with_the_hole_eV": {"r²SCAN": 0.2, "LAK": 0.19, "HSE06": 0.21}}], "other_atoms_within_4_Å": {"columns": "the atom (and its neighbours), its distance from the defect in Å, its initial-state shift in r²SCAN, and the change in that from the perfect film, in eV", "rows": ["Ga 60 (5 O and 1 H, was 4 O) 1.97 0.29 0.22", "O 133 (Ga3) 2.47 0.32 -0.17", "O 149 (In2Ga, was Ga3) 2.49 -0.50 -0.66", "O 90 (InGa2) 2.64 -0.04 -0.13", "Ga 50 (4 O) 2.77 0.21 -0.10", "O 146 (In2Ga) 2.82 0.37 -0.16", "O 95 (InGa2) 2.82 0.10 -0.01", "O 136 (In3Ga) 2.83 0.25 -0.39", "O 106 (In2Ga) 2.89 -0.24 -0.17", "O 161 (In2Ga2) 2.89 0.15 -0.04", "O 167 (InGa2) 2.91 0.06 0.38", "O 177 (InGa2) 3.22 0.10 -0.05", "O 122 (InGa2) 3.27 0.24 -0.20", "O 145 (In2Ga) 3.30 -0.11 0.07", "Ga 41 (4 O, was 5 O) 3.31 0.21 0.23", "O 176 (InGa2) 3.33 0.39 -0.26", "Ga 69 (4 O) 3.35 0.19 0.17", "O 83 (InGa2) 3.38 0.25 -0.23", "Ga 63 (4 O) 3.60 0.48 0.34", "In 15 (6 O, was 5 O) 3.65 -0.18 -0.33", "In 33 (6 O) 3.77 -0.32 -0.05", "O 124 (Ga3) 3.85 -0.27 -0.03"]}, "initial-state_shifts_in_r²SCAN_of_the_cell's_107_O": {"mean_change_from_the_perfect_film_of_the_16_within_4_Å_eV": -0.07, "greatest_eV": {"here": 1.25, "at_the_same_sites_in_the_perfect_film": 1.09}, "number_over_+0.8_eV": {"here": 3, "at_the_same_sites_in_the_perfect_film": 2}}, "rough_addition_to_the_shifts_beside_the_defect_if_it_were_alone,_with_no_background_or_free_carriers,_as_a_point_charge_in_the_film's_calculated_static_permittivity_eV": -0.2, "mean_seconds_for_one_hole_on_16_vCPUs,_with_the_last_two_starting_from_r²SCAN's_orbitals": {"the start in PBEsol": 284, "r²SCAN": 469, "LAK": 607, "HSE06": 2768}, "run_times": ["r²SCAN ground state, with core levels and field gradients, in VASP, 2 runs (180 atoms): 663 to 1,465 s each on 16 vCPUs (AMD EPYC).", "single points with a core hole in r²SCAN, then LAK, then HSE06, in VASP, 4 runs (180 atoms): 3,826 to 4,824 s each on 16 vCPUs (AMD EPYC, Intel Xeon).", "LAK ground state, with core levels and field gradients, in VASP (180 atoms): 856 s on 16 vCPUs (AMD EPYC).", "HSE06 ground state, with core levels and field gradients, in VASP (180 atoms): 2,357 s on 16 vCPUs (AMD EPYC)."]}